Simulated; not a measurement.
{"formula": "SrRh2Ga3", "space_group": "P6/mmm", "property": "Bader charges", "method": {"name": "r²SCAN, with Bader's analysis of the density", "program": "our DFT code", "known_error": "In our tests on over 100 crystals, our DFT code's and VASP's mean charges of an element differed by 0.01 e in the median, and by about 0.3 e at most, in perchlorates, where our DFT code's match a calculation with all the electrons."}, "notes": ["A Bader charge is not an oxidation state: in a salt it's usually smaller, and in an alloy it also counts how the atoms share the space.", "Our own script averages the atoms' charges, and gives any maximum of the density on a bond between two like atoms of a non-metal or metalloid to those atoms.", "Electrons between the atoms, as in an electride, count as an atom's unless the density has a maximum there."], "caution": "The crystal's structure or ground state is in some doubt; see the notes after the results.", "structure": {"cell": {"a": 5.633, "c": 3.972}, "sites": [["Sr", "1a", 0, 0, 0], ["Rh", "2c", "1/3", "2/3", 0], ["Ga", "3g", 0.5, 0, 0.5]], "relaxed_in": "r²SCAN", "starting_structure": "a calculated one from the Alexandria database"}, "values": {"mean_charges_e": {"Sr": 1.33, "Rh": -0.85, "Ga": 0.12}, "mean_basin_volumes_Å3": {"Sr": 18.5, "Rh": 20.2, "Ga": 16.8}}, "ground_state": {"method": "r²SCAN", "program": "our DFT code", "energy_above_hull_meV_per_atom": 108, "magnetic_order": "none"}, "notes_on_the_results": {"notes": ["The remaining notes are on the crystal's structure and ground state.", "The crystal lies 108 meV per atom above another structure of this formula, one from OQMD in space group Cmcm."]}, "run_times": {"this_property": ["Our DFT code, r²SCAN single point with Bader charges (6 atoms, 1,053 k-points): 29 s on 4 vCPUs (Intel Xeon)."]}}